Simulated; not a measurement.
{"formula": "ZnPuCl6", "space_group": "P-31m", "property": "band gap", "method": {"name": "HSE06, without phonons or spin–orbit coupling", "program": "dft", "known_error": "We have no test on such magnets, and in our tests on four magnetic dioxides of actinides HSE06 missed the measured gap by 0.3 eV on average."}, "notes": ["The least direct gap is taken within one spin.", "HSE06's band edges were sought on its k-mesh, at points where the ground state's bands lie at or near their edges, and where its own levels pointed to a narrower gap. So a place that symmetry doesn't fix is usually taken from those bands, and is only rough.", "Spin–orbit coupling, which is left out, splits a partly filled f shell, and may change this gap markedly.", "Coordinates of k are in the reciprocal axes of the conventional cell.", "The remaining notes are on the crystal's structure and ground state.", "A partly filled 5f shell has several states in r²SCAN, and a calculation can end in one that is up to 0.1 eV per atom above the lowest, with another gap and another ranking of the magnetic orders.", "r²SCAN puts the filled 5f levels of plutonium too high and the empty ones too low, so the real gap may be much wider than r²SCAN's, as it was by 1.5 to 2 eV in our tests of three dioxides.", "r²SCAN+rVV10 can choose the wrong magnetic order, or give one to a crystal that really has none."], "caution": "The crystal's structure or ground state is in some doubt; see the notes after the results.", "values": {"band_gap_eV": 2.65, "gap_type": "indirect, but nearly direct", "valence_top_at": "near k = (0.66, −0.33, 0.37)", "conduction_bottom_at": "A", "least_direct_gap_eV": 2.66, "least_direct_gap_at": "near k = (0.66, −0.33, 0.37)", "band_gap_with_spin_orbit_eV": null}, "structure": {"cell": {"a": 6.216, "c": 6.454}, "sites": [["Zn", "1a", 0, 0, 0], ["Pu", "1b", 0, 0, 0.5], ["Cl", "6k", 0.3144, 0, 0.2327]], "relaxed_in": "r²SCAN+rVV10", "starting_structure": "a calculated one from the Alexandria database"}, "ground_state": {"method": "r²SCAN+rVV10", "program": "dft", "energy_above_hull_meV_per_atom": 79, "band_gap_eV": 1.11, "band_gap_with_spin_orbit_eV": 1.2, "magnetic_order": "ferromagnetic", "kind_of_order_is_decided_in_this_method": false}, "notes_on_the_results": {"notes": ["Both edges belong to the majority spin.", "HSE06 with spin–orbit coupling isn't set up here for magnets. The change that the coupling makes in r²SCAN+rVV10 would leave a gap of 2.74 eV, but what it does to this partly filled shell there needn't hold in HSE06.", "The remaining notes are on the crystal's structure and ground state.", "The crystal's relaxation began in space group C2/m with 8 atoms in the primitive cell, and ended within 0.03 Å of the higher symmetry of space group P-31m.", "The ground state's moments on plutonium are the spins alone, without the orbital moments that spin–orbit coupling brings. The real moments on plutonium, and their order, may be quite different, or they may vanish.", "The magnetic order is undecided, since the lowest states are too close to rank with confidence."]}, "run_times": {"this_property": ["HSE06 single point with band energies, 2 runs (8 atoms, 36 k-points, bands at 5 k-points, spin-polarised): 97 s to 3.2 min each on 16 vCPUs.", "PBEsol+U single point, 2 runs (8 atoms, 12 k-points, spin-polarised): 8 s each on 4 vCPUs (Intel Xeon).", "PBEsol+U search for the lowest filling of the orbitals (8 atoms, 12 k-points, spin-polarised, light settings): 63 s on 4 vCPUs (Intel Xeon).", "Together these used 82 vCPU-minutes."]}}